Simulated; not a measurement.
{"formula": "Ga2VBr2Cl6", "space_group": "P-3", "property": "a calculation that gave no result", "of": {"calculation": "magnetocrystalline anisotropy", "settings": {"functional": "r2SCAN", "self-consistent": false}}, "method": {"name": "magnetocrystalline anisotropy, for the crystal as relaxed in r²SCAN+U+rVV10 (U = 1 eV on V)", "program": "dft"}, "notes": ["The remaining notes are on the crystal's structure and ground state.", "In our tests on five chlorides and bromides, the gap in r²SCAN with a U was up to 1.5 eV too narrow.", "r²SCAN+U+rVV10 can choose the wrong magnetic order, or give one to a crystal that really has none."], "structure": {"cell": {"a": 6.122, "c": 10.609}, "sites": [["Ga", "2d", "1/3", "2/3", 0.2138], ["V", "1a", 0, 0, 0], ["Br", "2d", "1/3", "2/3", 0.4258], ["Cl", "6g", -0.0066, 0.3275, 0.138]], "relaxed_in": "r²SCAN+U+rVV10 (U = 1 eV on V)", "starting_structure": "a calculated one from the Alexandria database"}, "ground_state": {"method": "r²SCAN+U+rVV10", "program": "dft", "energy_above_hull_meV_per_atom": 41, "magnetic_order": "antiferromagnetic"}, "notes_on_the_results": {"notes": ["The anisotropy is not settled, since second variation comes out unstable, and self-consistent runs alone aren't made for an order of so low a symmetry. The finest k-mesh has 16 points, with a smearing of 0.05 eV. An unstable response may be the method's fault, or the calculated collinear order may be no minimum."]}, "run_times": {"this_calculation": ["r²SCAN single point with force-theorem magnetic anisotropy, stopped by an error, 3 runs (22 atoms, 16 k-points, spin-polarised): 2.4 to 2.6 min each on 16 vCPUs (Intel Xeon), summing to 7.5 min.", "r²SCAN single point (22 atoms, 16 k-points, spin-polarised): 36 s on 16 vCPUs (Intel Xeon).", "pymatgen, Ewald sums of magnetic dipoles: 1 s on 4 vCPUs (AMD EPYC).", "Together these used 2.1 vCPU-hours."]}}